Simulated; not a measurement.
{"formula": "CeCo2P2", "space_group": "I4/mmm", "property": "magnetic ground state among collinear orders", "method": {"name": "r²SCAN", "program": "dft", "known_error": "On compounds of Ce, Yb and the actinides in our tests, it told rightly whether a magnet has a net moment or is an antiferromagnet in 29 of 41, and gave moments to 30 of 43 that have no magnetic order."}, "notes": ["The moments are spins alone, and a site's is that within a sphere whose radius is about 0.4 of its atom's shortest bond.", "r²SCAN leaves the 4f electron of trivalent Ce at the Fermi level, which can make an insulator a metal. A partly filled 4f shell has several states in r²SCAN, and a calculation can end in one that is up to 0.1 eV per atom above the lowest.", "r²SCAN can give a metal moments that are too large, or that the real one lacks, and can choose the wrong order.", "The moment on Ce is the spin alone, without the orbital moment, which opposes the spin and is usually larger."], "caution": "Some of these results are doubtful; see the notes after them.", "values": {"magnetic_order": "antiferromagnetic", "kind_of_order_is_decided_in_this_method": true, "net_moment_μB_per_formula_unit": 0.0, "site_moments_μB": {"Ce": [0.35, -0.35], "Co": [1.05, -1.05], "P": [0.04, -0.04]}, "list_of_orders": [{"order": "the ground state's order (spins opposed in none of the Co–Co pairs at 2.76 Å, all at 4.73 Å and half of the Ce–Co pairs at 3.07 Å)", "energy_meV_per_magnetic_atom": -22}, {"order": "Ce opposed to Co (spins opposed in none of the Co–Co pairs at 2.76 Å, none at 4.73 Å and all of the Ce–Co pairs at 3.07 Å) (0.5 μB on Ce)", "energy_meV_per_magnetic_atom": 0}, {"order": "spins opposed in half of the Co–Co pairs at 2.76 Å, half at 4.73 Å and 3/4 of the Ce–Co pairs at 3.07 Å (0.5 μB on Ce)", "energy_meV_per_magnetic_atom": 107}]}, "structure": {"cell": {"a": 3.901, "c": 9.407}, "sites": [["Ce", "2a", 0, 0, 0], ["Co", "4d", 0, 0.5, 0.25], ["P", "4e", 0, 0, 0.3693]], "relaxed_in": "r²SCAN", "starting_structure": "a calculated one from the Materials Project"}, "measured": ["The measured magnetic order of its Co atoms is antiferromagnetic, with ferromagnetic layers stacked antiferromagnetically along c (quoted by Poelchen et al., Nature Communications, 2023).", "The measured ordered moment of its Co atoms is 0.94 μB, by neutron diffraction, on a powder (Reehuis et al., Journal of Alloys and Compounds, 1998).", "A real order can be non-collinear, or repeat over a longer distance than any of the few arrangements that are calculated.", "An ordered moment that is measured by neutrons includes the orbital part, and in an antiferromagnet is lowered by zero-point fluctuations of the spins, while a calculated one is the spin within a sphere."], "ground_state": {"method": "r²SCAN", "program": "dft", "energy_above_hull_meV_per_atom": 0}, "notes_on_the_results": {"notes": ["By their coarse meshes of k-points, the list's energies can be several meV off.", "Spins are parallel out to 3.90 Å, and opposed in all of the Co–Co pairs at 4.70 Å and in all at 5.45 Å. The spins form alternating (001) layers, 4.7 Å apart.", "This is the lowest state found from 11 collinear starts. The list's distances and energies, per Co, are from rougher runs with fewer k-points, on the structure relaxed from parallel spins. With the two compared states relaxed and with the full k-points, this state lies 24 meV per Co below the state that parallel spins led to. Some spins of a parallel start turned over by themselves, so there is no relaxed parallel state to compare with. The list leaves out further states, from +112 up.", "The ground state's bands, in r²SCAN, touch or overlap only slightly, and that functional can close a real gap."]}}